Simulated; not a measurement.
{"formula": "Sc3AsO7", "space_group": "C222_1", "property": "elastic stiffness", "method": {"name": "r²SCAN, from the stresses under strains of about 1% with the atoms relaxed, at 0 K", "program": "dft", "known_error": "In our tests of r²SCAN on semiconductors and insulators without moments, the bulk modulus was typically 6% from the measured one (167 crystals), and the shear modulus 4%, mostly too high (57)."}, "notes": ["The constants are the independent ones, in Voigt's notation, with x along a and y in the plane of a and b.", "The first three moduli are a polycrystal's, as Hill's means of Reuss's and Voigt's bounds, and they give the sound speeds and the Debye temperature. The hydrostatic bulk modulus is a single crystal's, in the limit of zero pressure. The minimum conductivity is Cahill's estimate of what vibrations alone would carry in the same solid fully disordered, at high temperature, and isn't the crystal's.", "An elastically stable crystal can still have unstable vibrations.", "The remaining notes are on the crystal's structure and ground state.", "The gap in r²SCAN is typically 20 to 30% too narrow, by our tests."], "values": {"bulk_modulus_GPa": 188, "shear_modulus_GPa": 109, "young_modulus_GPa": 273, "poisson_ratio": 0.26, "elastically_stable": true, "elastic_constants_GPa": {"C11": 253, "C12": 92.9, "C13": 147, "C22": 383, "C23": 120, "C33": 374, "C44": 123, "C55": 146, "C66": 78.3}, "density_g_per_cm3": 4.57, "hydrostatic_bulk_modulus_GPa": 184, "bulk_modulus_bounds_GPa": [184, 192], "shear_modulus_bounds_GPa": [104, 113], "universal_anisotropy_index": 0.45, "bulk_over_shear_modulus": 1.73, "young_moduli_along_x_y_z_GPa": [189, 334, 276], "linear_compressibilities_along_x_y_z_per_TPa": [2.74, 1.61, 1.08], "longitudinal_sound_speed_km_per_s": 8.54, "transverse_sound_speed_km_per_s": 4.88, "mean_sound_speed_km_per_s": 5.42, "debye_temperature_K": 733, "minimum_lattice_thermal_conductivity_W_per_m_K": 2.1}, "structure": {"cell": {"a": 6.989, "b": 9.729, "c": 6.885}, "sites": [["Sc", "4a", 0.0318, 0, 0], ["Sc", "8c", 0.2326, 0.268, 0.7546], ["As", "4a", 0.5018, 0, 0], ["O", "4b", 0, 0.1285, 0.25], ["O", "4b", 0, 0.5646, 0.25], ["O", "4b", 0, 0.8576, 0.25], ["O", "8c", 0.1806, 0.3718, 0.0362], ["O", "8c", 0.1964, 0.3775, 0.4708]], "relaxed_in": "r²SCAN", "starting_structure": "a calculated one from the Alexandria database"}, "ground_state": {"method": "r²SCAN", "program": "dft", "energy_above_hull_meV_per_atom": 18, "magnetic_order": "none"}, "run_times": {"this_property": ["r²SCAN relaxation in a fixed cell for the elastic constants, 7 runs (22 atoms, 72 k-points): from 7 s (2 steps) to 24 s (5 steps) on 16 vCPUs (AMD EPYC), summing to 2.1 min."]}}